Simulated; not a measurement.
{"formula": "Cs3TlV2Cl9", "space_group": "C2/m", "property": "effective masses", "method": {"name": "r²SCAN+U+rVV10 without spin–orbit coupling or phonons, as the bare bands' conductivity masses, averaged over each edge's carriers at 300 K", "program": "The DFT code and BoltzTraP2 26.3.1"}, "notes": ["A carrier's mass is the harmonic mean over directions.", "The distance to the next band is the least at one k-point, among the states within 0.1 eV of the edge.", "The moments are held in their order, which a real crystal may have lost at 300 K. Another order, even of nearly the same energy, can halve or double a heavy mass.", "Values are capped at 50 mₑ. A heavier mass is only rough, and the interpolation's noise can make it far too light.", "These masses can depend strongly on the U, and with the same U two codes differed by a quarter in one of our tests. Real carriers in such a crystal may hop as small polarons, which are left out.", "The remaining notes are on the crystal's structure and ground state.", "In our tests on five chlorides and bromides, the gap in r²SCAN with a U was up to 1.5 eV too narrow.", "r²SCAN+U+rVV10 can choose the wrong magnetic order, or give one to a crystal that really has none.", "With a U, an order of the d orbitals can distort a crystal far more than it really does."], "caution": "Some of these results are doubtful; see the notes after them.", "structure": {"cell": {"a": 12.593, "b": 7.352, "c": 9.339, "beta": 90.4}, "sites": [["Cs", "2a", 0, 0, 0], ["Cs", "4i", 0.3321, 0, 0.3369], ["Tl", "2c", 0, 0, 0.5], ["V", "4i", 0.3355, 0, 0.852], ["Cl", "2b", 0, 0.5, 0], ["Cl", "4e", 0.25, 0.25, 0], ["Cl", "4i", 0.1813, 0, 0.7044], ["Cl", "8j", 0.0889, 0.2703, 0.297]], "relaxed_in": "r²SCAN+U+rVV10 (U = 1 eV on V)", "starting_structure": "a calculated one from the Alexandria database"}, "values": {"electron_mass_mₑ": "over 50", "electron_masses_by_direction_mₑ": {"at 17° from [101]": 24, "along b": "over 50", "along [10−1]": "over 50"}, "electron_density_of_states_mass_mₑ": 13, "effective_density_of_conduction_states_at_300_K_per_cm3": 1.1e+21, "distance_to_the_next_conduction_band_of_its_spin_eV": 1.91, "hole_mass_mₑ": "over 50", "hole_masses_by_direction_mₑ": {"at 2° from [101]": 27, "at 15° from [10−1]": "over 50", "along b": "over 50"}, "hole_density_of_states_mass_mₑ": 12, "effective_density_of_valence_states_at_300_K_per_cm3": 1.1e+21, "distance_to_the_next_valence_band_of_its_spin_eV": 0.46}, "ground_state": {"method": "r²SCAN+U+rVV10", "program": "dft", "energy_above_hull_meV_per_atom": 49, "magnetic_order": "antiferromagnetic"}, "notes_on_the_results": {"notes": ["Electrons: 23.9 mₑ at 17° from [101], 220 along b and 330 along [10−1], with a harmonic mean of 61. Their density-of-states mass, with all bands and valleys, is 12.6 mₑ. At the edge's own wavevector, the next band of its spin lies 2.13 eV higher. Among the states within 0.1 eV of the edge, that vertical distance falls to about 1.91 eV.", "Holes: 26.8 mₑ at 2° from [101], 100 at 15° from [10−1] and 110 along b, with a harmonic mean of 53. Their density-of-states mass, with all bands and valleys, is 12.2 mₑ. At the edge's own wavevector, the next band of its spin lies 0.53 eV lower. Among the states within 0.1 eV of the edge, that vertical distance falls to about 0.46 eV.", "The gap of these bands, 0.21 eV, is well under HSE06's, 0.75, but HSE06 can overstate the gaps of such compounds, so either may be the nearer.", "The real crystal may be a metal, without these band edges.", "The magnetic cell is twice as large as the crystal's primitive cell. That folds the bands, so the next band can be the same one, brought from another wavevector.", "The remaining notes are on the crystal's structure and ground state.", "The crystal's relaxation began in space group P-3m1 with 15 atoms in the primitive cell, and didn't keep that symmetry."], "on_the_method": {"known_error": "We have no test on magnets or on bands as narrow as its electrons' and holes', whose masses depend strongly on the functional and the U, and whose real carriers often hop as small polarons."}}, "run_times": {"this_property": ["r²SCAN+U+rVV10 single point with band energies, 4 runs (30 atoms, 144 k-points, spin-polarised): from 39 s (bands at 23 k-points) to 7.2 min (bands at 320 k-points) on 16 vCPUs, summing to 13 min.", "BoltzTraP2, band interpolation and Boltzmann transport (30 atoms, 4 bands, 50 irreducible k-points): 2 s on 4 vCPUs (AMD EPYC).", "Together these used 3.6 vCPU-hours."]}}